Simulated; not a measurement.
{"material": "amorphous B₀.₈Y₀.₂O₁.₅ on 4H-SiC", "family": "amorphous insulators on GaN and silicon carbide", "design": {"channel": "4H-SiC", "host": "B", "guest": "Y", "share": 0.2, "nitrogen": 0}, "what": "one cell of amorphous B₀.₈Y₀.₂O₁.₅", "formula": "Y10B40O75", "method": "Quenched from the melt with the learned potential PET-MAD, which also gave the vibrations, and relaxed with its cell in r²SCAN (our DFT code). The gap with vibrations is from one snapshot, so its difference from the gap at rest is noisy. A gap is at Γ. It passes over one filled level for every 20 anions, and up to as many empty ones that are spread over fewer than ten atoms. The optical permittivity is from r²SCAN in VASP.", "check_against_measurements": {"summary": "Barriers for holes were compared with 18 photoemission values from three groups, mostly of simple oxides on GaN. A change of insulator within one group's values was 0.63 eV off, against 1.03 eV for predicting no change, but among the metal oxides alone it was hardly better than predicting no change. Barriers for electrons failed the same check (1.6 eV off, no better than no change), and oxynitrides, the interface's own dipole and the other properties are unchecked.", "properties": {"barrier for holes": {"bar": "missed, with an error in a change of 0.63 eV, where 0.5 was allowed and predicting no change gives 1.03", "least_change_taken_as_resolved": "0.65 eV"}}, "failed": {"barrier for electrons": "an error in a change of 1.63 eV, against a bar of 0.50 and 1.60 for predicting no change"}}, "known_limit": "Against 12 measured cases on GaN and SiC, ten of this method's conduction edges were within about 0.8 eV, as often high as low. MgO's was about 3 eV too low, and that of an oxide of Al and Ti 1.5 eV too high. So a change in the barrier for electrons between insulators was no better than predicting none.", "caveats": ["By our own rule, a cell is partly crystallised if its cations' strongest Bragg peak is over half a perfect crystal's. Glassy ones have 0.15 to 0.4 of it, and some lie between.", "The hybrid's gaps of these glasses can miss those of real films by about 2 eV either way. Silica's is 9.9 eV against a measured 8.9 (Afanas'ev and Stesmans, 2000), and MgO's barriers on GaN are 2.3 eV for holes and 0.1 for electrons, against a measured 1.2 and 2.8 (Supardan and colleagues, 2019)."], "quench_ps": 14.7, "partly_crystallised": false, "density_g_cm3": 2.721, "optical_permittivity_zz": 2.528, "gap_ev": {"r2scan": 5.567, "hse06": 6.675, "dielectric_dependent_pbe0": 8.845, "dielectric_dependent_pbe0_with_vibrations": 8.449}, "cations": {"B": {"anions_around": 3.1, "median_bond_angstrom": 1.378}, "Y": {"anions_around": 6.9, "median_bond_angstrom": 2.314}}, "largest_force_left_ev_angstrom": 0.112, "structure_from_learned_potential": {"lattice_angstrom": [[11.71, 0.0, 0.0], [0.0, 11.71, 0.0], [0.0, 0.0, 11.71]], "sites_fractional": [["O", 0.524, 0.3784, 0.5203], ["O", 0.9825, 0.0447, 0.0506], ["O", 0.457, 0.2021, 0.6167], ["O", 0.4673, 0.7717, 0.698], ["B", 0.3998, 0.9265, 0.9418], ["Y", 0.5886, 0.1116, 0.7313], ["B", 0.6879, 0.9063, 0.6355], ["B", 0.9067, 0.9627, 0.0104], ["O", 0.6882, 0.7987, 0.014], ["O", 0.4544, 0.5483, 0.4463], ["B", 0.7435, 0.2692, 0.9011], ["Y", 0.7327, 0.4066, 0.5153], ["Y", 0.3081, 0.0681, 0.6012], ["O", 0.646, 0.2317, 0.5508], ["O", 0.8476, 0.8477, 0.3484], ["O", 0.2338, 0.2102, 0.502], ["O", 0.6604, 0.8027, 0.5663], ["B", 0.9849, 0.6329, 0.953], ["B", 0.223, 0.3249, 0.2586], ["B", 0.9456, 0.4898, 0.0946], ["O", 0.7957, 0.4721, 0.6716], ["B", 0.2078, 0.5287, 0.2762], ["B", 0.9986, 0.2892, 0.1015], ["B", 0.0904, 0.5142, 0.831], ["O", 0.2829, 0.9132, 0.9203], ["B", 0.9772, 0.2713, 0.4788], ["B", 0.7518, 0.8432, 0.0984], ["B", 0.0464, 0.1184, 0.9858], ["O", 0.7371, 0.2058, 0.0061], ["O", 0.5629, 0.6981, 0.367], ["O", 0.1696, 0.4862, 0.7585], ["O", 0.8494, 0.9067, 0.0996], ["O", 0.074, 0.6379, 0.5009], ["B", 0.3517, 0.8399, 0.2265], ["O", 0.1993, 0.2209, 0.3026], ["Y", 0.184, 0.3514, 0.6373], ["O", 0.2017, 0.1754, 0.7333], ["O", 0.4687, 0.6281, 0.003], ["B", 0.613, 0.4337, 0.9093], ["Y", 0.7528, 0.1084, 0.4399], ["O", 0.5348, 0.5015, 0.8509], ["O", 0.8343, 0.3506, 0.9093], ["O", 0.1974, 0.4223, 0.3227], ["B", 0.7461, 0.8797, 0.3021], ["B", 0.7265, 0.507, 0.0949], ["B", 0.763, 0.5764, 0.282], ["B", 0.4994, 0.8831, 0.7524], ["O", 0.8841, 0.0813, 0.2935], ["B", 0.1613, 0.2059, 0.4145], ["O", 0.178, 0.6281, 0.327], ["O", 0.0952, 0.6171, 0.8991], ["O", 0.261, 0.8855, 0.2903], ["O", 0.4619, 0.8619, 0.2578], ["O", 0.8786, 0.6922, 0.4797], ["O", 0.9275, 0.2431, 0.1786], ["O", 0.8097, 0.9116, 0.6738], ["O", 0.3387, 0.7651, 0.1378], ["O", 0.0211, 0.7557, 0.3449], ["B", 0.6815, 0.1686, 0.0984], ["O", 0.5788, 0.1131, 0.1015], ["B", 0.8314, 0.5785, 0.6756], ["B", 0.2504, 0.8922, 0.8085], ["B", 0.2694, 0.436, 0.0955], ["O", 0.0444, 0.1826, 0.4261], ["O", 0.2885, 0.4618, 0.9882], ["O", 0.3815, 0.6348, 0.8267], ["O", 0.7425, 0.4972, 0.36], ["B", 0.6788, 0.692, 0.5974], ["O", 0.7359, 0.1756, 0.2058], ["O", 0.886, 0.9416, 0.9021], ["O", 0.8987, 0.6815, 0.9005], ["O", 0.0555, 0.23, 0.0182], ["O", 0.7692, 0.1846, 0.802], ["O", 0.9147, 0.0894, 0.6943], ["B", 0.8755, 0.9998, 0.6311], ["O", 0.2729, 0.7896, 0.7586], ["O", 0.6531, 0.0038, 0.572], ["O", 0.5373, 0.1077, 0.9012], ["B", 0.965, 0.6498, 0.5449], ["B", 0.8954, 0.7306, 0.3622], ["O", 0.6269, 0.8993, 0.746], ["O", 0.2676, 0.3329, 0.151], ["B", 0.164, 0.0878, 0.7955], ["O", 0.6863, 0.5792, 0.181], ["O", 0.1018, 0.0801, 0.8917], ["O", 0.6385, 0.3296, 0.8673], ["O", 0.848, 0.6552, 0.2802], ["Y", 0.7805, 0.8065, 0.8445], ["B", 0.5484, 0.6161, 0.4462], ["B", 0.0926, 0.6733, 0.3913], ["O", 0.8596, 0.2658, 0.4671], ["B", 0.5335, 0.2677, 0.5616], ["B", 0.8538, 0.1646, 0.2201], ["B", 0.4279, 0.4536, 0.514], ["B", 0.4706, 0.5865, 0.8953], ["O", 0.3716, 0.9606, 0.4514], ["O", 0.9838, 0.5965, 0.0662], ["O", 0.6782, 0.959, 0.3491], ["Y", 0.5432, 0.7241, 0.151], ["B", 0.3774, 0.7315, 0.7595], ["O", 0.0243, 0.4041, 0.1074], ["O", 0.8333, 0.4644, 0.1106], ["B", 0.5184, 0.0742, 0.0078], ["O", 0.1748, 0.9744, 0.4518], ["O", 0.3301, 0.4334, 0.5614], ["O", 0.9562, 0.2673, 0.7724], ["O", 0.9427, 0.612, 0.6529], ["O", 0.8956, 0.0048, 0.5169], ["B", 0.9274, 0.3579, 0.8438], ["Y", 0.2703, 0.6461, 0.0004], ["O", 0.6264, 0.6038, 0.5401], ["O", 0.2495, 0.5361, 0.166], ["O", 0.4449, 0.9805, 0.7019], ["B", 0.8784, 0.1797, 0.7586], ["O", 0.4755, 0.8686, 0.8758], ["O", 0.9928, 0.4529, 0.8577], ["B", 0.2704, 0.9395, 0.3955], ["Y", 0.0055, 0.9677, 0.373], ["Y", 0.5347, 0.8767, 0.4336], ["O", 0.7502, 0.6704, 0.6896], ["O", 0.4338, 0.9926, 0.0312], ["O", 0.7038, 0.8246, 0.2061], ["O", 0.6555, 0.4786, 0.0096], ["O", 0.0311, 0.3539, 0.535], ["O", 0.1961, 0.9773, 0.7477]]}, "structure_after_r2scan": {"lattice_angstrom": [[11.75, -0.177, -0.141], [-0.177, 11.5, -0.142], [-0.141, -0.142, 11.393]], "sites_fractional": [["O", 0.5102, 0.3916, 0.5369], ["O", 0.03, 0.0216, 0.0979], ["O", 0.4499, 0.2041, 0.6175], ["O", 0.4894, 0.7666, 0.6766], ["B", 0.3909, 0.9062, 0.9275], ["Y", 0.594, 0.1257, 0.7339], ["B", 0.7104, 0.9197, 0.6406], ["B", 0.9327, 0.965, 0.0474], ["O", 0.7166, 0.7965, 0.0165], ["O", 0.438, 0.5712, 0.5004], ["B", 0.7528, 0.2607, 0.8732], ["Y", 0.7224, 0.4205, 0.5359], ["Y", 0.3107, 0.0688, 0.6106], ["O", 0.6329, 0.2427, 0.5472], ["O", 0.8168, 0.8509, 0.3653], ["O", 0.2022, 0.1998, 0.5336], ["O", 0.6759, 0.8168, 0.5652], ["B", 0.9846, 0.6423, 0.9747], ["B", 0.2325, 0.3276, 0.2744], ["B", 0.9152, 0.4715, 0.0944], ["O", 0.8118, 0.49, 0.6877], ["B", 0.1817, 0.5259, 0.2536], ["B", 0.9952, 0.2759, 0.0911], ["B", 0.0985, 0.5131, 0.8738], ["O", 0.2873, 0.8374, 0.9112], ["B", 0.976, 0.2989, 0.4947], ["B", 0.7655, 0.8475, 0.1113], ["B", 0.0859, 0.0982, 0.0214], ["O", 0.7049, 0.1806, 0.9558], ["O", 0.5478, 0.6975, 0.3838], ["O", 0.1955, 0.4781, 0.8324], ["O", 0.8746, 0.8975, 0.1307], ["O", 0.0667, 0.6528, 0.4776], ["B", 0.3585, 0.8261, 0.2203], ["O", 0.217, 0.2262, 0.3294], ["Y", 0.1798, 0.3411, 0.6809], ["O", 0.2169, 0.1605, 0.767], ["O", 0.5045, 0.6433, 0.9736], ["B", 0.6215, 0.4229, 0.8803], ["Y", 0.7548, 0.1256, 0.4497], ["O", 0.5595, 0.5033, 0.8205], ["O", 0.8403, 0.3432, 0.9095], ["O", 0.1789, 0.4265, 0.3163], ["B", 0.7203, 0.8948, 0.3168], ["B", 0.7033, 0.4759, 0.0961], ["B", 0.7297, 0.5633, 0.2834], ["B", 0.5178, 0.8836, 0.7354], ["O", 0.8498, 0.1003, 0.2826], ["B", 0.1505, 0.2172, 0.429], ["O", 0.1288, 0.6255, 0.2807], ["O", 0.0997, 0.6128, 0.9493], ["O", 0.2596, 0.8651, 0.2681], ["O", 0.4634, 0.8608, 0.2628], ["O", 0.867, 0.683, 0.4768], ["O", 0.9026, 0.2174, 0.1255], ["O", 0.8349, 0.9206, 0.6734], ["O", 0.36, 0.7435, 0.1296], ["O", 0.9824, 0.7547, 0.3208], ["B", 0.6516, 0.1708, 0.0604], ["O", 0.5421, 0.1306, 0.0688], ["B", 0.8497, 0.5981, 0.6841], ["B", 0.2582, 0.8531, 0.7934], ["B", 0.3086, 0.4297, 0.113], ["O", 0.0344, 0.2278, 0.414], ["O", 0.3665, 0.4524, 0.0192], ["O", 0.4016, 0.6264, 0.7985], ["O", 0.7223, 0.4841, 0.3641], ["B", 0.6949, 0.7071, 0.6017], ["O", 0.7084, 0.1853, 0.1679], ["O", 0.8943, 0.979, 0.9397], ["O", 0.936, 0.7215, 0.9115], ["O", 0.082, 0.2163, 0.0389], ["O", 0.7941, 0.1834, 0.7746], ["O", 0.9562, 0.0895, 0.6927], ["B", 0.9001, 0.0066, 0.6202], ["O", 0.2895, 0.7732, 0.7113], ["O", 0.6833, 0.0258, 0.5914], ["O", 0.4711, 0.126, 0.869], ["B", 0.9658, 0.6584, 0.5364], ["B", 0.8624, 0.7314, 0.3604], ["O", 0.6454, 0.9059, 0.7522], ["O", 0.3018, 0.332, 0.1796], ["B", 0.189, 0.0657, 0.8248], ["O", 0.6543, 0.5498, 0.1778], ["O", 0.1414, 0.0486, 0.9309], ["O", 0.6546, 0.3253, 0.8198], ["O", 0.7956, 0.6618, 0.2776], ["Y", 0.8078, 0.8317, 0.8518], ["B", 0.5394, 0.6248, 0.4734], ["B", 0.0618, 0.677, 0.3604], ["O", 0.8574, 0.2906, 0.4895], ["B", 0.5225, 0.2768, 0.5645], ["B", 0.8218, 0.1691, 0.1921], ["B", 0.4148, 0.4644, 0.5512], ["B", 0.4985, 0.5917, 0.8675], ["O", 0.3383, 0.9538, 0.4502], ["O", 0.9311, 0.5839, 0.0628], ["O", 0.6538, 0.9706, 0.3699], ["Y", 0.5514, 0.7223, 0.1499], ["B", 0.3946, 0.7192, 0.7261], ["O", 0.0048, 0.3956, 0.0981], ["O", 0.8088, 0.437, 0.1274], ["B", 0.4714, 0.0886, 0.978], ["O", 0.1458, 0.9755, 0.3942], ["O", 0.3203, 0.4318, 0.6002], ["O", 0.9828, 0.2685, 0.7885], ["O", 0.9591, 0.6327, 0.6522], ["O", 0.9061, 0.0193, 0.5035], ["B", 0.936, 0.3606, 0.8487], ["Y", 0.2966, 0.6233, 0.9819], ["O", 0.6344, 0.6118, 0.5533], ["O", 0.2418, 0.5262, 0.1517], ["O", 0.4716, 0.9711, 0.6613], ["B", 0.9088, 0.1772, 0.7536], ["O", 0.4754, 0.8807, 0.8545], ["O", 0.991, 0.4656, 0.8558], ["B", 0.2485, 0.9329, 0.3702], ["Y", 0.9783, 0.9662, 0.3235], ["Y", 0.511, 0.8796, 0.456], ["O", 0.7699, 0.6908, 0.6965], ["O", 0.3984, 0.9937, 0.0081], ["O", 0.6902, 0.8591, 0.2028], ["O", 0.6465, 0.4411, 0.9972], ["O", 0.0355, 0.3686, 0.5705], ["O", 0.2158, 0.9582, 0.7592]]}, "run_times": ["r²SCAN and HSE06 on the channel's crystal in our DFT code (8 atoms): 8 s on 16 vCPUs (Intel Xeon).", "melt, quench and vibrations of the glass with PET-MAD, 6 runs (125 atoms): 1,165 to 4,901 s each on 4 vCPUs (AMD EPYC, Intel Xeon).", "r²SCAN relaxation of the glass in our DFT code, 6 runs (125 atoms): 415 to 744 s each on 16 vCPUs (AMD EPYC, Intel Xeon).", "levels of the glass in our DFT code, once with HSE06 and twice with dielectric-dependent PBE0, 6 runs (125 atoms): 225 to 675 s each on 16 vCPUs (AMD EPYC, Intel Xeon).", "melt and quench of the insulator on the channel with PET-MAD, 10 runs (295 atoms): 1,354 to 3,001 s each on 16 vCPUs (AMD EPYC, Intel Xeon).", "r²SCAN relaxation of the stack in our DFT code, 10 runs (391 atoms): 212 to 540 s each on 16 vCPUs (Intel Xeon)."]}